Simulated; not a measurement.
{"formula": "CsSrCuBr4", "space_group": "P2_1/m", "property": "band gap", "method": {"name": "HSE06, without phonons or spin–orbit coupling, but for the values that name the coupling", "program": "dft"}, "notes": ["Coordinates of k are in the reciprocal axes of the conventional cell.", "The remaining notes are on the crystal's structure and ground state.", "r²SCAN binds monovalent Cu in halides too weakly against divalent Cu and the metal, by 0.3 to 0.5 eV for each Cu atom in our tests against measurement. So it makes the real CuCl, CuBr and CuI unstable, and halides with less Cu too stable."], "structure": {"cell": {"a": 6.689, "b": 7.351, "c": 9.829, "beta": 111.9}, "sites": [["Cs", "2e", 0.2447, 0.25, 0.0592], ["Sr", "2e", 0.2287, 0.25, 0.5541], ["Cu", "2e", 0.793, 0.25, 0.6844], ["Br", "2e", 0.5724, 0.25, 0.4259], ["Br", "2e", 0.6148, 0.25, 0.8554], ["Br", "4f", 0.0373, 0.5107, 0.7186]], "relaxed_in": "r²SCAN+rVV10", "starting_structure": "a calculated one from the Alexandria database"}, "values": {"band_gap_eV": 4.06, "gap_type": "indirect", "valence_top_at": "zone-boundary point k = (0.5, 0, 0)", "conduction_bottom_at": "Γ", "least_direct_gap_eV": 4.13, "least_direct_gap_at": "Γ", "band_gap_with_spin_orbit_eV": 4.05}, "ground_state": {"method": "r²SCAN+rVV10", "program": "dft", "energy_above_hull_meV_per_atom": 15, "band_gap_eV": 2.9, "magnetic_order": "none"}, "notes_on_the_results": {"notes": ["The gap with spin–orbit coupling is HSE06's, less the 0.01 eV that the coupling takes from the gap in r²SCAN on this structure."], "on_the_method": {"known_error": "In our tests on ten ionic halides to which it gave 4 to 6 eV, HSE06 was 1.1 to 2.6 eV narrower than the measured band gap."}}, "run_times": {"this_property": ["HSE06 single point with band energies (14 atoms, 24 k-points, bands at 4 k-points): 31 s on 16 vCPUs (Intel Xeon).", "r²SCAN single point (14 atoms, 24 k-points): 15 s on 4 vCPUs (Intel Xeon).", "r²SCAN single point (14 atoms, 90 k-points): 5 s on 16 vCPUs (AMD EPYC).", "r²SCAN single point with band energies (14 atoms, 24 k-points, bands at 76 k-points): 15 s on 16 vCPUs (Intel Xeon).", "r²SCAN single point with band energies (14 atoms, 24 k-points, bands at 21 k-points): 19 s on 4 vCPUs (Intel Xeon).", "r²SCAN+SOC single point with band energies (14 atoms, 24 k-points, with a search for the band edges over many further k-points): 9 s on 16 vCPUs (AMD EPYC).", "Together these used 18 vCPU-minutes.", "Of these, the runs added for a study of the band edges with spin–orbit coupling (methods run: r²SCAN, r²SCAN+SOC) used 10 vCPU-minutes.", "A calculation may also rest on runs that weren't added for it."]}}